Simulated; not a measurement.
{"material": "amorphous Al₅₉Si₂₂La₁₉ oxide", "nominal_atomic_percent": {"Al": 22.61, "La": 7.28, "O": 61.69, "Si": 8.43}, "how_its_cells_were_made": "The learned potential PET-MAD-S 1.6 cooled 6 melts of about 100 atoms (starting temperature 3600 to 4200 K) at 80 to 92 K/ps, with its pressure corrected to DFT's, to 45% of their starting temperature, and then to 300 K in a few ps. VASP, in r²SCAN+rVV10 without spin, then relaxed each glass's atoms and volume at 0 K. Springs kept the hot anions from pairing. So fast a quench leaves more disorder than a real glass has, and the composition may really crystallise or unmix.", "cells": 6, "density": {"method": "The volume that VASP's r²SCAN+rVV10 gave after the learned potential's quench.", "known_error": "It was 4% from the measured density (root mean square) in 45 oxide glasses and dense films.", "g_per_cm3": 3.65}, "thermal_conductivity": {"method": "Calculated by the harmonic theory of Allen and Feldman, in r²SCAN+rVV10 without spin, by our plane-wave PAW DFT code. That relaxed each cell's atoms again at its volume, to 0.003 eV/Å, and found its force constants by perturbation theory, at 500 eV and Γ. They were interpolated to 4×4×4 wavevectors, with the long-ranged forces of the Born charges. A mode's diffusivity sums its couplings to the others by the heat flux, and we gave that sum's delta function a Gaussian's standard deviation of 1.3 to 1.4 meV, which is four spacings of the lower half of the modes. The modes have Bose–Einstein statistics, and the structure is frozen at every temperature. Anharmonicity, the long free paths of sound waves, any electrons' heat and a film's interfaces are left out.", "known_error": "It usually reads low, and it failed its check on films. For about 55 bulk oxide glasses at room temperature, it gave a median 0.8 of the measured value, and 0.65 to 1.1 for eight in ten. About a quarter of those were measured as diffusivities, which we multiplied by our own heat capacities. For 19 oxide and nitride films the median was 0.8 too, but that range was 0.5 to 1.6, and it predicted the changes between one laboratory's films no better than assuming none. In–Zn and In–Ga–Zn oxides read 0.45 to 0.75, and no oxide of Hf or Zr could be checked. Other temperatures are nearly unchecked, and the cold values can be much lower still, as Si₃N₄'s was at 100 K.", "numerical_tests": "In tests on three to fourteen oxide cells each, other k-points, a higher cutoff or HSE06 moved the value at 300 K by under 2%. Twice the atoms moved Al₂O₃'s by 2%, and SiO₂'s by −1 ± 8%. VASP's force constants, with our own sum, agreed within 3% in two cells.", "cautions": ["Some of these results are doubtful; see the notes after them."], "at_300_k_w_per_m_k": 0.915, "its_standard_error_over_the_cells": 0.02, "by_cell_at_300_k_w_per_m_k": {"1": 0.93, "2": 0.926, "3": 0.991, "4": 0.871, "5": 0.873, "6": 0.896}, "thermal_diffusivity_at_300_k_mm2_per_s": 0.431, "by_temperature_w_per_m_k": {"100 K": 0.419, "150 K": 0.607, "200 K": 0.744, "250 K": 0.842, "300 K": 0.915, "400 K": 1.01, "500 K": 1.06, "600 K": 1.1}, "notes_on_the_results": {"cautions": ["In cell 4, some interpolated modes away from Γ are imaginary, and are left out."]}}, "minimum_thermal_conductivity": {"method": "Cahill and Pohl's formula, for comparison, with the speeds of sound from Voigt's averages of VASP's r²SCAN+rVV10 elastic constants. For those a learned potential proposed how the ions follow a strain.", "known_error": "For about 75 oxides and nitrides, the value at 300 K was a median 1.0 times the measured one, and 0.7 to 1.6 for eight in ten. Such cells' Young's moduli average about a fifth under the measured ones, so the speeds are probably a tenth low.", "longitudinal_and_transverse_speeds_km_per_s": [5.82, 3.15], "at_300_k_w_per_m_k": 1.1, "at_high_temperature_w_per_m_k": 1.2}, "thermodynamics": {"method": "Our harmonic sums over the same r²SCAN+rVV10 modes of our DFT code, at constant volume.", "known_error": "They weren't checked against measurements. They leave out anharmonicity, expansion, the glass transition and the configurational entropy.", "heat_capacity_j_per_g_k": {"100 K": 0.214, "150 K": 0.334, "200 K": 0.434, "250 K": 0.516, "300 K": 0.581, "400 K": 0.674, "500 K": 0.732, "600 K": 0.769}, "vibrational_entropy_at_300_k_j_per_k_and_mole_of_atoms": 16.1, "zero_point_energy_mev_per_atom": 87.1}, "vibrations": {"method": "Our sums over the same harmonic r²SCAN+rVV10 modes and Allen–Feldman diffusivities of our DFT code, with the cells pooled. A participation ratio is 1 where all atoms share a mode's energy equally.", "known_error": "They weren't checked against measurements. In four cells of various glasses, VASP's wavenumbers agreed within about 5 cm⁻¹ (root mean square). So small a cell describes the lowest band poorly, and overstates a localised mode's participation ratio.", "columns": ["per cent of the modes", "their mean diffusivity in mm²/s", "per cent of the conductivity at 300 K", "their mean participation ratio at Γ", "per cent of the infrared intensity at Γ, by the Born charges of every cell"], "by_wavenumber_per_cm": {"0 to 100": [6.6, 0.664, 15.2, 0.16, 1.1], "100 to 200": [14.1, 0.515, 24.3, 0.39, 4.4], "200 to 300": [14.4, 0.492, 22.0, 0.46, 4.9], "300 to 400": [13.0, 0.446, 16.2, 0.46, 8.6], "400 to 500": [11.2, 0.359, 9.8, 0.43, 10.2], "500 to 600": [8.5, 0.278, 4.8, 0.36, 8.9], "600 to 700": [8.6, 0.259, 3.7, 0.3, 13.1], "700 to 800": [6.7, 0.213, 1.9, 0.22, 12.9], "800 to 900": [6.2, 0.153, 1.0, 0.13, 13.8], "900 to 1000": [6.3, 0.161, 0.8, 0.13, 12.3], "1000 to 1100": [3.5, 0.148, 0.3, 0.07, 7.8], "1100 to 1200": [0.8, 0.094, 0.0, 0.03, 1.8], "1200 to 1300": [0.1, 0.036, 0.0, 0.02, 0.2]}}, "dielectric_response": {"method": "Perturbation theory in r²SCAN+rVV10 by our DFT code, on a shifted 2×2×2 mesh, with the ions' part from the harmonic modes at Γ. One soft mode can dominate that part in a cell, so these are medians over every cell.", "known_error": "These weren't themselves checked against measurements. In 356 oxide cells both constants were a median 2% above those of a method in VASP, whose static constant erred by about 25% against measured oxides. That one was 1.6 to 1.8 times too high for five of nine films with much La or Zr, and only 0.4 to 0.6 of the four highest measured constants, those of Nb₂O₅, SrTa₂O₆, LaLuO₃ and a bismuth borate.", "electronic_dielectric_constant": 2.9, "static_dielectric_constant": 10.4, "mean_born_charges_e": {"Al": 2.7, "La": 3.92, "O": -1.88, "Si": 3.13}}, "run_times": ["r²SCAN+rVV10 relaxation, perturbation theory with a field and Allen–Feldman sums in our DFT code, 6 runs (99 to 102 atoms): 367 to 498 s each on 16 vCPUs (AMD EPYC)."]}